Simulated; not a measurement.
{"what": "Modifying a surface, as before an etch: added HCl, on a rearranged form of amorphous SiO₂ with free OH", "coverage": "1 HCl molecule in the cell, which is 0.7 per nm²", "series": "The coverage changes, through 1, 2, 4, 6 and 8 in the cell.", "method": "Plane-wave PAW DFT in our DFT code, with a smooth cutoff centred on 570 eV, a Γ-centred 2×2 mesh, a dipole correction, and Gaussian smearing of 0.02 eV, extrapolated to zero. Slabs and gases were relaxed in r²SCAN+rVV10. RPBE, rev-vdW-DF2 and HSE06 are single points on the r²SCAN+rVV10 structures and lattice, and of those only rev-vdW-DF2 has dispersion. The cell keeps the untreated lattice, so a modified layer can be strained. Energies have no zero-point, thermal or spin–orbit terms, and none is a barrier. Each slab's energy had a search for lower electronic states, spin-polarised ones included (a lighter one in HSE06). Each gas is the lowest of a few shapes, in each functional's own lowest spin, which needn't be the measured ground state.", "starting_surface": "H₈O₅₈Si₂₉, over 145.1 Å². The slab was cut from a glass that the learned potential PET-MAD-S 1.6 quenched from the melt, and that r²SCAN+rVV10 relaxed to zero stress. Its lower part is held, and the cut bonds there are capped with H or OH. That potential chose which silanols to condense, and annealed the top, and r²SCAN+rVV10 then chose among several forms. This is one patch of 1.5 nm² of one glass, whose sites differ from each other and from other patches'. It has strained small rings, and hollows about 5 Å deep. Its two silanols are a vicinal pair, with no hydrogen bond. One top Si is strongly flattened, and may be unusually reactive. All that, and any count in its name, describes the surface as it was first made. A further search with nothing added, on learned potentials and then in DFT, found a rearranged form, which is the start here. Its energy against the first, in eV a cell, is -2.41 in r²SCAN+rVV10, -2.19 in RPBE and -2.13 in rev-vdW-DF2. Back bonds broken: 4 Si–O. New ones: 4 Si–O. Pairs of tetrahedra that share an edge, which may be unusually reactive: 1, against 0 at first. Atoms other than H, N, O, S and halogens that lie over 1.2 Å from the first places that they best match: 4 Si (up to 2.7 Å; 1 lifted, by up to 1.6). Its top, from which heights count, lies 1.7 Å above the first form's. A real surface needn't have this form.", "search": "Basin hopping with short anneals, on the learned potentials PET-MAD-XS and PET-MAD-S (1.6), which have no spin, tried 3,380 structures, with the added atoms on the surface, in its bonds and beneath it. The lowest from a search that began on the surface as it was first made was a start and a candidate too. The lowest structures at a neighbouring coverage (after a further search) and with other added elements were also tried here, first on a learned potential. The structure shown was missed by this coverage's own search, and found by a further search from a neighbouring coverage's lowest. The surface's own atoms could move, but none was added or lost. A structure didn't count if a molecule had come off (but for a hydride that hydrogen bonds hold), if two like added atoms had bonded, if one lay among the held atoms, or if it stood over 6 Å above the starting top. DFT calculated 17 of them and relaxed 13, with PET-MAD-S choosing the optimiser's steps. The lowest in this cell needn't be the real surface's form, nor one that it can reach.", "known_errors": "This surface's values haven't been checked against measurements. On elemental metals, r²SCAN+rVV10 overbound 14 measured adatoms by a mean 12% of their bonds (0.41 eV), and RPBE erred by 5%. Against nine measured enthalpies of reactions among main-group gases, the bare electronic energies were off by a mean 2% (0.16 eV) in r²SCAN+rVV10, 8% in RPBE, 5% in rev-vdW-DF2 and 2% in HSE06. Against four of tungsten's fluorides, which also lack spin–orbit coupling, r²SCAN+rVV10 overbound by a mean 7% (0.9 eV). Removal energies haven't been checked against measurements, and aren't etch rates. They can jump by several eV between coverages, with how well the hole heals. Of about 1,600 whose remaining atoms another calculation also reached, a fifth were over 10% lower with the rest in its lowest known form. RPBE's removal energies can be far below the others'. In one test each on Si, TiN and HfO₂, relaxing the slabs in RPBE at its own volume raised them by 1, 5 and 19% (up to 0.65 eV), which closed under a fifth of that difference. A second search, twice as hard and from another seed, ended over 0.05 eV a cell above or below the first in 3 of 78 plain overlayers, and in 33 of 76 rebuilt layers. Those 33 differed by a median 3% of the mean reaction energy (0.04 eV), and four by over 10%. On the same structures and one k-point, VASP differed from our DFT code by a mean 0.7% in both 173 reaction energies (0.01 eV) and 100 removal energies (0.03 eV). Lower structures can still have been missed. A rebuilt layer's shift of levels depends on the structure that its search ended in, which all the methods share. In 76 such layers a second search moved it by a mean 22% (0.24 eV) in r²SCAN+rVV10, and by up to 2 eV, with a change of sign. It moved 78 plain overlayers' shifts by a mean 4%, and seven of those by 0.05 to 0.5 eV.", "lowest_structure_in_r²SCAN+rVV10": "Back bonds broken in the cell: 6. Added atoms that lie beneath a neighbour, other than H on N, O or a halogen: 0. Atoms other than H, N, O, S and halogens that lie over 1.2 Å from the starting places that they best match: 6 Si (up to 1.9 Å). Still whole: 0 of the 1 HCl. New bonds among the surface's own atoms: 5 Si–O.", "reaction_energies_eV (negative is downhill)": [{"reaction": "HCl(g) → HCl(surface, split or whole)", "mean_from_the_starting_surface": {"r²SCAN+rVV10": -2.08, "RPBE": -1.65, "rev-vdW-DF2": -1.86, "HSE06": -2.0}, "methods_on_its_sign": "they agree"}], "taking_off_an_atom": {"about": "The energy to take one atom of the surface into the gas, alone or with ligands from within 5 Å. PET-MAD-S ranked up to 12 unlike atoms that have enough within that reach, mostly with only their own and the nearest others, and DFT relaxed what the easiest of those left behind. That had no further search, so each value is an upper bound on its reaction's energy in this cell. A lone atom was taken from a modified site. Bonds and moves are net changes, since a like atom can drop into the hole. Only these products were tried.", "from_this_surface": [{"leaves_as": "H₂O(g)", "its_unpaired_electrons_in_r²SCAN+rVV10": 0, "energy_eV": {"r²SCAN+rVV10": 4.98, "RPBE": 4.4, "rev-vdW-DF2": 4.62, "HSE06": 4.88}, "methods_on_the_sign": "they agree", "bonds_cut": {"Si–O": 1, "O–H": 1}, "net_bonds_gained_by_the_rest": {"Si–O": 1}, "its_ligands": "It had 1 of its 2 ligands, and took 1 from other atoms.", "atoms_tried": 7, "largest_move_of_the_rest_Å": 1.37}]}, "the_modified_layer": {"about": "All in r²SCAN+rVV10, as means over each group. For the surface's own atoms, two numbers are the values before and after the modification. Bonds are judged by distance. A back bond joins two of the starting surface's atoms, other than H and terminal groups, and counts as broken once it's 25% longer or another atom has gone into it. ICOHP (more negative for a stronger covalent bond, and not a bond energy) and the bond order ICOBI come from our DFT code's own, still provisional projection, and compare only between bonds of the same elements. Bader's charges are left out where their basins are in doubt. Löwdin's depend on the projection, and show only trends.", "added_atoms": [{"atoms": "1 Cl, bonded to 1 Si", "height_over_those_Å": 1.78, "Bader_charge_e": -0.78, "Löwdin_charge_e": -0.23, "Cl–Si": {"length_Å": 2.018, "ICOHP_eV": -8.36, "ICOBI": 0.92}}, {"atoms": "1 H, bonded to 1 O", "height_over_those_Å": -0.08, "Bader_charge_e": 0.65, "Löwdin_charge_e": 0.43, "H–O": {"length_Å": 0.964, "ICOHP_eV": -9.37, "ICOBI": 0.76}}], "lowest_and_highest_added_atom_over_the_starting_top_Å": [-2.51, -0.43], "mean_distance_to_the_nearest_like_added_atom_Å": {"Cl": 12.04, "H": 12.04}, "the_surface's_atoms": [{"atoms": "1 O, bonded to 1 H of the added atoms", "rise_Å": 0.04, "Bader_charge_e": [-1.66, -1.48], "change_of_Löwdin_charge_e": 0.06, "back_bonds_an_atom": {"before": 2.0, "kept": 0.0, "broken": 2.0, "new": {"Si": 1.0}}}, {"atoms": "1 Si, bonded to 1 Cl of the added atoms", "rise_Å": 1.18, "Bader_charge_e": [3.35, 3.29], "change_of_Löwdin_charge_e": -0.14, "back_bonds_an_atom": {"before": 4.0, "kept": 3.0, "broken": 1.0}, "kept_back_bonds": {"to": "O", "length_Å": [1.624, 1.619], "ICOHP_eV": [-9.02, -8.72], "ICOBI": [0.774, 0.755]}}], "broken_back_bonds_in_the_cell": 6}, "levels_eV": {"about": "The edges are the highest filled and lowest empty levels on the mesh, from the vacuum over the top face. The whole slab's are often states of its untreated back, so the upper half's take only levels with a third or more of their weight above about the starting slab's middle, and can jump by 1 eV or more as a level crosses that share. They are a thin slab's, which may be surface states, and aren't the bulk's ionisation energy or electron affinity.", "edges": {"r²SCAN+rVV10": {"before": {"whole_slab": [-8.29, -1.95], "upper_half": [-8.29, -1.95]}, "after": {"whole_slab": [-8.46, -2.02], "upper_half": [-8.46, -2.02]}}, "HSE06": {"before": {"whole_slab": [-9.2, -1.76], "upper_half": [-9.2, -1.76]}, "after": {"whole_slab": [-9.29, -1.82], "upper_half": [-9.29, -1.82]}}}, "rise_of_the_vacuum_level_over_the_held_atoms'_potential": {"r²SCAN+rVV10": 0.04, "RPBE": 0.04, "rev-vdW-DF2": 0.03, "HSE06": 0.04}}, "other_structures": {"others_that_r²SCAN+rVV10_relaxed_to_within_0.01_to_0.2_eV_a_cell": 3, "some_with_other_sites_or_bonds (which needn't be the next lowest)": [{"r²SCAN+rVV10_energy_above_this_one_eV_a_cell": 0.26, "added_atoms": "1 Cl bonded to 1 Si; 1 H bonded to 1 O. Broken bonds of the surface's own: 2. New ones: 1."}, {"r²SCAN+rVV10_energy_above_this_one_eV_a_cell": 1.77, "added_atoms": "1 Cl bonded to 1 H; 1 H bonded to 1 Cl. Broken bonds of the surface's own: 0."}]}, "structure": {"about": "Relaxed in r²SCAN+rVV10, in Cartesian Å, and without its 57 deepest atoms.", "cell": [[12.048, 0.0, 0.0], [-0.184, 12.041, 0.0], [0.0, 0.0, 30.0]], "added": ["Cl 2.36 6.39 13.30", "H 6.25 7.63 11.22"], "others": ["H 7.18 5.64 11.91", "H 4.41 3.23 11.78", "O 5.37 3.21 11.73", "O 7.76 6.36 11.64", "Si 1.94 7.24 11.52", "O 0.40 7.74 11.49", "O 5.30 7.72 11.31", "O 2.87 8.53 11.26", "O 4.74 10.35 10.91", "O 7.71 2.58 10.87", "O 5.74 0.72 10.76", "O 9.97 7.28 10.75", "Si 6.12 2.29 10.65", "Si 4.34 8.81 10.63", "O 9.47 4.55 10.62", "Si 8.91 6.08 10.53", "O 2.15 6.14 10.34", "Si 11.42 7.79 10.24", "Si 8.87 3.22 9.91", "Si 4.95 11.55 9.86", "O 11.40 9.34 9.71", "O 10.00 2.14 9.56", "O 11.91 6.65 9.17", "O 3.56 11.97 9.14", "O 5.77 2.69 9.10", "O 10.95 12.03 9.08", "O 8.32 6.15 9.04", "O 4.24 8.70 9.00", "Si 1.33 5.98 8.94", "O 1.16 11.06 8.75", "Si 11.65 10.61 8.72", "O 5.92 11.06 8.66", "O 1.38 4.41 8.55", "O 8.16 3.53 8.47", "O 6.70 8.06 8.42", "O 2.15 1.76 8.36", "Si 10.74 1.38 8.34", "Si 2.43 0.14 8.26"]}, "run_times": ["r²SCAN+rVV10 relaxation of the starting surface in our DFT code, with other functionals' single points, 2 runs (95 atoms): 413 to 640 s each on 16 vCPUs (AMD EPYC, Intel Xeon).", "r²SCAN+rVV10 relaxations of a gas in our DFT code, with other functionals' single points, 2 runs (2 to 3 atoms): 291 to 800 s each on 8 vCPUs (AMD EPYC).", "relaxations with the treatment undone, on the learned potential PET-MAD-S (1.6): 33 s on 16 vCPUs (AMD EPYC 9755).", "HSE06 single points in our DFT code, from r²SCAN+rVV10's states (95 atoms): 1,541 s on 32 vCPUs (AMD EPYC 9755).", "basin hopping on the learned potentials PET-MAD-XS and PET-MAD-S (1.6), 4 runs (97 atoms): 1,473 to 1,794 s each on 16 vCPUs (AMD EPYC).", "r²SCAN+rVV10 relaxations of a coverage's candidates in our DFT code, with other functionals' single points, 2 runs (97 atoms): 499 to 2,476 s each on 16 vCPUs (AMD EPYC, Intel Xeon).", "relaxations with a learned potential, and not DFT, 3 runs (97 atoms): 1 to 3 s each on one shared H100.", "r²SCAN+rVV10 relaxations of the surfaces that products leave behind, in our DFT code, with other functionals' single points (94 atoms): 919 s on 16 vCPUs (Intel Xeon).", "HSE06 single points in our DFT code, from r²SCAN+rVV10's states (97 atoms): 52 s on one H100."]}